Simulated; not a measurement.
{"formula": "Gd2Al", "space_group": "Pnma", "property": "Mössbauer parameters", "of": {"nucleus": "155Gd"}, "method": {"name": "r²SCAN", "program": "dft", "known_error": "In our tests its isomer shifts missed 17 measured ones by 0.02 mm/s on average, of a range of 0.7."}, "notes": ["The parameters are for atoms at rest. Velocities are for the γ ray of 86.5 keV. The coupling is eQVzz, for the ground level's tabulated quadrupole moment Q of +1270 mb (Stone, IAEA, INDC(NDS)-0833, 2021). A site's number counts its element's sites in the structure's order.", "The isomer shift is against a source in SmPd₃, from the density at the nucleus by a straight line that is fitted to the measured shifts of 17 sites. Thirteen of those sites are in closely related silicides, and none is in an oxide. In our tests on three metals, Vzz was 0.4 to 1.6 times the measured one.", "Spin–orbit coupling is left out, which can move the gradients at and beside Gd. In our tests it moved some heavy elements' by next to nothing, and Bi's in Bi₂Se₃ by over half.", "The gradients are those of the magnetic state, whose order, uneven filling of the orbitals or slight distortion can give a site a gradient or an asymmetry that the structure's symmetry forbids.", "Where the asymmetry is near 1, the signs and Vzz's axis say little.", "The remaining notes are on the crystal's structure and ground state.", "r²SCAN can choose the wrong magnetic order in a metal."], "values": {"sites": {"Gd1": {"isomer_shift_mm_per_s": 0.17, "quadrupole_coupling_mm_per_s": 1.59, "Vzz_1e21_V_per_m2": 3.61, "asymmetry": 0.43, "Vzz_axis": "towards a neighbouring Gd"}, "Gd2": {"isomer_shift_mm_per_s": 0.28, "quadrupole_coupling_mm_per_s": 0.73, "Vzz_1e21_V_per_m2": 1.67, "asymmetry": 0.83, "Vzz_axis": "at 64° to its shortest bond (to Al)"}}, "mean_isomer_shift_mm_per_s": 0.22}, "structure": {"cell": {"a": 6.646, "b": 5.271, "c": 9.263}, "sites": [["Gd", "4c", 0.0037, 0.25, 0.2304], ["Gd", "4c", 0.2291, 0.25, 0.5823], ["Al", "4c", 0.2382, 0.25, 0.9129]], "relaxed_in": "r²SCAN", "starting_structure": "a calculated one from the Open Quantum Materials Database"}, "ground_state": {"method": "r²SCAN", "program": "dft", "energy_above_hull_meV_per_atom": 40, "magnetic_order": "ferromagnetic"}, "notes_on_the_results": {"notes": ["No hyperfine field is given, since in our tests at Eu and Gd its contact part was 3 to 8 times the whole measured field."]}, "run_times": {"this_property": ["r²SCAN single point with electric field gradients, 2 runs (12 atoms, spin-polarised): 66 s (280 k-points) and 1.7 min (560 k-points) on 16 vCPUs (AMD EPYC)."]}}